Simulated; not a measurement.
{"formula": "Ba3Au4Sb2", "space_group": "C2/m", "property": "plasma frequency and Fermi velocity", "method": {"name": "r²SCAN+rVV10", "program": "The DFT code and BoltzTraP2 26.3.1", "known_error": "In our tests on 28 metals, its plasma frequencies missed the measured ones by 13% in the median and were mostly too high, most of all in the magnets Fe and FeSn, at 1.7 and 2.6 times the measured."}, "notes": ["BoltzTraP2 interpolated the bands from 642 irreducible k-points. The sums over the Fermi surface are at 300 K, without spin–orbit coupling. The plasma frequency is Drude's, unscreened. All electrons are taken to have one mean free path λ, which isn't calculated. Correlations that make electrons heavier are left out."], "structure": {"cell": {"a": 12.272, "b": 4.754, "c": 9.494, "beta": 104.89}, "sites": [["Ba", "2a", 0, 0, 0], ["Ba", "4i", 0.3354, 0, 0.3303], ["Au", "4i", 0.0554, 0, 0.3899], ["Au", "4i", 0.2777, 0, 0.9434], ["Sb", "4i", 0.3894, 0, 0.7187]], "relaxed_in": "r²SCAN+rVV10", "starting_structure": "a calculated one from the Alexandria database"}, "values": {"plasma_frequency_eV": 3.01, "rms_fermi_velocity_1e5_m_per_s": 6.35, "resistivity_times_mean_free_path_1e-16_ohm_m2": 36.2, "lowest_plasma_frequency_eV": 0.7, "highest_plasma_frequency_eV": 3.69, "resistivity_times_mean_free_path_along_best_axis_1e-16_ohm_m2": 24.1, "resistivity_times_mean_free_path_along_worst_axis_1e-16_ohm_m2": 526}, "ground_state": {"method": "r²SCAN+rVV10", "program": "dft", "energy_above_hull_meV_per_atom": 45, "magnetic_order": "none"}, "notes_on_the_results": {"notes": ["The plasma frequency is 3.69 eV at 16° from [10−1], 3.62 along b and 0.70 along [101], with a root mean square of 3.01. On their own k-mesh, these sums have 0.26 states per eV and atom at the Fermi level.", "The resistivity times λ is 24.1 × 10⁻¹⁶ Ω m² at 15° from [10−1], 25.2 along b and 526 along [101], with a harmonic mean of 36.2."]}, "run_times": {"this_property": ["r²SCAN+rVV10 single point with band energies, 5 runs (9 atoms, 192 k-points): from 11 s (bands at 86 k-points) to 29 s (bands at 320 k-points) on 16 vCPUs (AMD EPYC), summing to 97 s.", "BoltzTraP2, band interpolation and Boltzmann transport, 3 runs (9 atoms, 3 bands): from 3 s (86 irreducible k-points) to 5 s (642 irreducible k-points) on 4 vCPUs (AMD EPYC), summing to 12 s.", "Together these used 27 vCPU-minutes."]}}